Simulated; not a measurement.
{"formula": "BiCuOSe", "space_group": "P4/nmm", "property": "the band gap as a Kohn–Sham gap plus an explicit derivative discontinuity", "method": {"name": "the GLLB-SC potential, starting from the crystal as relaxed in r²SCAN", "program": "GPAW 26.7.0", "run_in": "GLLB-SC", "in_general": "Kuisma and colleagues' potential (2010) models exact exchange, and jumps when an electron is added. It runs self-consistently on the ground state's structure, in any antiferromagnetic order, without spin–orbit coupling. Against measured gaps (Tran and Blaha's list, 2017), at measured cells, ours err by 0.35 eV without bias for 29 common s–p semiconductors. They average 0.8 eV too high for 19 wide-gap insulators, and 0.9 too low for four copper(I) compounds. GPAW gives the levels and the discontinuity, and our own scripts find the band edges. Any check in JDFTx uses pseudopotentials from an atomic solver of our own, since it can't read GPAW's files."}, "structure": {"origin_choice": 2, "cell": {"a": 3.916, "c": 9.035}, "sites": [["Bi", "2c", 0.25, 0.25, 0.3612], ["Cu", "2a", 0.75, 0.25, 0], ["O", "2b", 0.75, 0.25, 0.5], ["Se", "2c", 0.25, 0.25, 0.8276]], "relaxed_in": "r²SCAN", "starting_structure": "a calculated one from the Materials Project"}, "values": {"band_gap_in_GLLB-SC_in_eV": 1.53, "excess_of_the_least_direct_gap_over_the_band_gap_in_GLLB-SC_in_eV": 0.08}, "notes_on_the_results": {"notes": ["Band gap in GLLB-SC, by GPAW, on the structure that r²SCAN gave: 1.53 eV, indirect, from a point near k = (0.2, 0.14, 0) to a point near k = (0, 0, 0.34). The least direct gap is 1.62 eV, at Z. Here k is in the reciprocal axes of the conventional cell.", "The Kohn–Sham levels lie 1.12 eV apart, and the derivative discontinuity raises the empty ones by 0.41 eV.", "Band gap in r²SCAN itself, by our DFT code in the ground state: 0.56 eV, indirect, from a point near k = (0.19, 0.17, 0.01) to Z."]}, "run_times": {"this_calculation": ["GPAW, GLLB-SC ground state and band-edge search (8 atoms, 128 k-points): 75 s on 16 vCPUs (AMD EPYC)."]}}